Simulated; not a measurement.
{"formula": "NbFe4Ga", "space_group": "F-43m", "property": "relaxed structure and formation energy", "method": {"name": "r²SCAN", "program": "dft", "known_error": "On magnetic metals in our tests, it missed measured formation enthalpies by 0.08 eV per atom and volumes by 2% on average. Its competing phases and elements may have used any of our builds. Put on one zero, their energies agreed within 0.13 meV per atom in nine of ten, but about one magnetic run in fifty ended in another state."}, "notes": ["A learned potential took the relaxation's first steps, and DFT finished it. No distortion of lower symmetry was looked for, except any that an order of spins or orbitals brings, so the crystal may be unstable against one.", "The hull is built from a list of measured and predicted phases of these elements, in the same method. Most of those were relaxed by a learned potential and then loosely by DFT, which in a few left the potential's cell as it was.", "In our tests the cohesive energies of 22 transition metals missed by 0.4 eV per atom on average, and a compound carries its elements' errors in proportion.", "The states at the Fermi level are averaged over about 0.1 eV.", "The formation energy is relative to bcc Nb, ferromagnetic bcc Fe and α-Ga.", "Our list of phases has no other structure of this formula, so none was compared.", "r²SCAN puts the magnetic metals Cr, Fe and Co too low in energy beside many of their compounds, so one that has been made can seem unstable, most of all where that element is among its competing phases. In our tests, the formation energies of CoSb, Co₂P, Zr₂Co, HfCo₂, FeGe, FeSi and Cr₃Si lay about 0.1 to 0.2 eV per atom above measured ones, but those of Pt's alloys with Cr or Fe (CrPt₃, FePt, FePt₃ and Fe₃Pt) lay about as far below.", "r²SCAN can give a metal moments that are too large, or that the real one lacks, and can choose the wrong order."], "structure": {"cell": {"a": 6.795}, "sites": [["Nb", "4a", 0, 0, 0], ["Fe", "16e", 0.6245, 0.6245, 0.6245], ["Ga", "4c", 0.25, 0.25, 0.25]], "relaxed_in": "r²SCAN", "before_relaxation": {"source": "a calculated one from the Alexandria database", "space_group": "F-43m", "cell": {"a": 6.762}, "sites": [["Nb", "4a", 0, 0, 0], ["Fe", "16e", 0.6249, 0.6249, 0.6249], ["Ga", "4c", 0.25, 0.25, 0.25]]}}, "values": {"formation_energy_eV_per_atom": -0.057, "energy_above_hull_meV_per_atom": 98, "cohesive_energy_eV_per_atom": 4.71, "band_gap_eV": 0.0, "states_at_fermi_level_per_eV_per_atom": 0.44, "unenhanced_sommerfeld_coefficient_mJ_per_K2_per_mol_of_atoms": 1.04, "density_g_per_cm3": 8.17, "volume_Å3_per_atom": 13.07, "magnetic_order": "ferrimagnetic", "kind_of_order_is_decided_in_this_method": true, "net_moment_μB_per_formula_unit": 7.83, "dimensions_of_bonding": 3, "is_polar": false, "nearest_neighbours_Å": {"Fe–Fe": 2.39, "Fe–Ga": 2.82, "Nb–Fe": 2.82}, "neighbours": {"Nb": "12 Fe at 2.82 Å and 4 Ga at 2.94 Å", "Fe": "6 Fe (3 at 2.39 and 3 at 2.41 Å), 3 Ga at 2.82 Å and 3 Nb at 2.82 Å [icosahedron]", "Ga": "12 Fe at 2.82 Å and 4 Nb at 2.94 Å"}, "lowest_mixture_of_other_formulas": [{"formula": "Fe", "share_of_atoms": 0.389}, {"formula": "Fe5Ga", "space_group": "C2/m", "share_of_atoms": 0.333, "formation_energy_eV_per_atom": -0.09, "structure_is_by_analogy": true}, {"formula": "Nb3Ga2", "space_group": "P4/mbm", "share_of_atoms": 0.278, "formation_energy_eV_per_atom": -0.449, "structure_is_from": "the Materials Project"}], "energy_above_that_mixture_meV_per_atom": 98}, "run_times": {"relaxation_and_ground_state": ["The learned potential PET-OMat, first guess at the structure, which DFT may not use (6 atoms): 12 s on 4 vCPUs (AMD EPYC).", "r²SCAN single point (6 atoms, 5×5×5 k-mesh, spin-polarised): 10 s on 4 vCPUs (AMD EPYC).", "r²SCAN relaxation (6 atoms, 8×8×8 k-mesh, spin-polarised, 7 steps): 21 s on 4 vCPUs (AMD EPYC).", "r²SCAN relaxation, 2 runs (12 atoms, 256 k-points, spin-polarised): 13 s (2 steps) and 22 s (8 steps) on 16 vCPUs (AMD EPYC).", "r²SCAN single point, 11 runs: from 6 s (6 atoms, 8×8×8 k-mesh, light settings) to 25 s (12 atoms, 256 k-points, spin-polarised, light settings) on 4 vCPUs (AMD EPYC), summing to 2.9 min.", "r²SCAN single point, 2 runs (12 atoms, spin-polarised): 15 s (256 k-points, light settings) and 16 s (576 k-points) on 16 vCPUs (AMD EPYC).", "r²SCAN single point with band energies (6 atoms, 10×10×10 k-mesh, bands at 108 k-points, spin-polarised): 24 s on 4 vCPUs (AMD EPYC).", "Together these used 34 vCPU-minutes."]}}